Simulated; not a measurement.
{"formula": "Hg4TeSeS2", "space_group": "I-42m", "property": "orbital make-up of the electronic states", "method": {"name": "r²SCAN+rVV10, with Löwdin's projections of the states", "program": "our DFT code", "known_error": "In our tests on 61 crystals, our DFT code and VASP agreed within 0.05 eV on a centre and 1 point on a share nine times in ten, but another choice of orbitals often changes a share by 10 to 60% of itself, and typically moves a centre by 0.1 eV, or by 0.3 for an early metal's d and 0.7 for a metal's p."}, "notes": ["Our DFT code projects the states on free atoms' orbitals, made orthogonal by Löwdin's method, and our own script averages over energy, so counts and shares are approximate.", "A shell's centre is the mean energy of the middle 80% of its filled states, over all its element's atoms, and its marks are the means around their 10% and 90% points. Its count includes its share of the bonds, so a formally empty shell has one too.", "Energies are from the Fermi level, and states are counted down to −17 eV. A shell may have gaps between its marks, so its centre is a mean and needn't be a level. Weight in a distant band can pull a mark far out, and the centre too.", "Densities of states are of both spins, and are converged to about 5%, except beside narrow peaks and in dips. Those at the Fermi level are averaged over about 0.1 eV, so beside a steep edge they take in its tail.", "The rest of the states lies in shells that aren't named, such as most elements' outer s, or in no orbital, as between the atoms. Most metals' empty p shells aren't projected on, so their neighbours' counts and shares take in part of that weight.", "These states are calculated without spin–orbit coupling, which would split Hg 5d, Se 4p and Te 5p."], "caution": "The crystal's structure or ground state is in some doubt; see the notes after the results.", "values": {"filled_shells": {"Hg 5d": {"electrons_per_atom": 10.0, "centre_eV": -6.76, "lower_mark_eV": -7.2, "upper_mark_eV": -5.4}, "Te 5s": {"electrons_per_atom": 1.9, "centre_eV": -11.18, "lower_mark_eV": -11.5, "upper_mark_eV": -6.5}, "Te 5p": {"electrons_per_atom": 4.8, "centre_eV": -2.26, "lower_mark_eV": -6.2, "upper_mark_eV": -0.6}, "Se 4p": {"electrons_per_atom": 5.0, "centre_eV": -2.62, "lower_mark_eV": -6.5, "upper_mark_eV": -0.7}, "S 3p": {"electrons_per_atom": 5.0, "centre_eV": -2.98, "lower_mark_eV": -6.8, "upper_mark_eV": -1.1}}, "states_at_the_fermi_level_per_eV_per_atom": 0.006, "mean_states_per_eV_per_atom_in_ranges_from_the_fermi_level": {"−1.5 to 0 eV": 0.51, "−0.3 to 0 eV": 0.14, "0 to 0.3 eV": 0.002, "0 to 1.5 eV": 0.047}, "shares_at_the_fermi_level_percent": {"S 3p": 32, "Te 5p": 29, "Se 4p": 26, "Hg 5d": 12, "the rest": 2}, "states_at_the_fermi_level_per_eV_per_atom_of_its_element": {"Hg 5d": 0.001, "Te 5s": 0.0, "Te 5p": 0.014, "Se 4p": 0.013, "S 3p": 0.008}}, "structure": {"cell": {"a": 6.117, "c": 12.222}, "sites": [["Hg", "8i", 0.2406, 0.2406, 0.3649], ["Te", "2a", 0, 0, 0], ["Se", "2b", 0, 0, 0.5], ["S", "4d", 0, 0.5, 0.25]], "relaxed_in": "r²SCAN+rVV10", "starting_structure": "a calculated one from the Alexandria database"}, "ground_state": {"method": "r²SCAN+rVV10", "program": "our DFT code", "energy_above_hull_meV_per_atom": 45, "magnetic_order": "none"}, "notes_on_the_results": {"notes": ["Within 1.5 eV of the Fermi level the density of states, per eV and atom and averaged over about 0.1 eV, is highest (0.98) at the lower end of that range. Within 1.5 eV of the Fermi level it is lowest (0.002) at +0.15 eV.", "The remaining notes are on the crystal's structure and ground state.", "The ground state's bands, in r²SCAN+rVV10, touch or overlap only slightly, and that functional can close a real gap."]}, "run_times": {"this_property": ["Our DFT code, r²SCAN+rVV10 single point with density of states (8 atoms, 7×7×7 k-mesh, 12×12×12 k-mesh for the density of states): 23 s on 16 vCPUs (AMD EPYC)."]}}